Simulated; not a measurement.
{"formula": "KPrSiS4", "space_group": "P2_1", "property": "Raman spectrum", "method": {"name": "harmonic modes at Γ, from force constants by displacements in r²SCAN+rVV10, and Born charges and Raman tensors by perturbation theory in r²SCAN, with Placzek's formula for a powder's areas at 532 nm and 300 K, off resonance", "program": "Our DFT code, with our own scripts for the modes, their symmetries and their areas", "known_error": "In our tests on 40 insulators, half of 110 measured Raman lines were met within 1.4%, and nine in ten within 7%; the line of largest area was the one that is measured strongest in 8 of 10 crystals (whose spectra we took from memory), and no efficiency was set against a measured one."}, "notes": ["Strongest means of largest area. Widths aren't calculated, and a narrow line may stand taller.", "Only a few kinds of bond are examined in naming a mode's motion, so it may also stretch others.", "Our tests of these vibrations against measurement had no crystal with a partly filled 4f shell in the core.", "Stability away from Γ wasn't calculated.", "The remaining notes are on the crystal's structure and ground state.", "Pr is calculated as trivalent, with its 4f electrons held in the core, so their moment and levels are left out. Its PAW file is pslibrary's, regenerated with an added f projector that was set by agreement with VASP.", "The gap in r²SCAN+rVV10 is usually too narrow, but the 4f levels that are left out, above all Pr's and Tb's, can really lie inside a wide gap, and make the real one narrower still."], "caution": "Some of these results are doubtful; see the notes after them.", "structure": {"cell": {"a": 6.523, "b": 6.617, "c": 8.574, "beta": 107.72}, "sites": [["K", "2a", 0.2223, 0, 0.4324], ["Pr", "2a", 0.2706, 0.0132, 0.9487], ["Si", "2a", 0.2864, 0.4885, 0.1879], ["S", "2a", 0.0917, 0.4878, 0.3423], ["S", "2a", 0.1018, 0.456, 0.9367], ["S", "2a", 0.4834, 0.7506, 0.2221], ["S", "2a", 0.4847, 0.75, 0.7655]], "relaxed_in": "r²SCAN+rVV10", "starting_structure": "a calculated one from the Open Quantum Materials Database"}, "values": {"lines_allowed_by_symmetry": 39, "strongest_line_cm-1": 406, "strongest_line_percent_of_area": 28, "strongest_line_efficiency_1e-9_per_cm_per_sr": 300, "total_efficiency_1e-9_per_cm_per_sr": 1000, "lines": [{"frequency_cm-1": 73, "symmetry": "A", "area_percent_of_strongest": 2, "kinetic_energy_and_motion": "K 39%, Pr 33%, S 26%"}, {"frequency_cm-1": 77, "symmetry": "A", "area_percent_of_strongest": 6, "kinetic_energy_and_motion": "Pr 36%, S 33%, K 28%"}, {"frequency_cm-1": 78, "symmetry": "B", "area_percent_of_strongest": 3, "kinetic_energy_and_motion": "K 76%, Pr 17%"}, {"frequency_cm-1": 80, "symmetry": "A", "area_percent_of_strongest": 3, "kinetic_energy_and_motion": "K 55%, S 28%"}, {"frequency_cm-1": 83, "symmetry": "B", "area_percent_of_strongest": 2, "kinetic_energy_and_motion": "Pr 47%, K 45%"}, {"frequency_cm-1": 88, "symmetry": "B", "area_percent_of_strongest": 3, "kinetic_energy_and_motion": "S 37%, K 34%, Pr 23%"}, {"frequency_cm-1": 90, "symmetry": "A", "area_percent_of_strongest": 4, "kinetic_energy_and_motion": "Pr 62%, S 26%"}, {"frequency_cm-1": 94, "symmetry": "A", "area_percent_of_strongest": 3, "kinetic_energy_and_motion": "K 45%, Pr 35%, S 16%"}, {"frequency_cm-1": 116, "symmetry": "B", "area_percent_of_strongest": 2, "kinetic_energy_and_motion": "S 49%, K 31%, Pr 16%"}, {"frequency_cm-1": 117, "symmetry": "A", "area_percent_of_strongest": 2, "kinetic_energy_and_motion": "K 59%, S 34%"}, {"frequency_cm-1": 124, "symmetry": "A", "area_percent_of_strongest": 4, "kinetic_energy_and_motion": "S 68%, K 30%; turns SiS₄ groups"}, {"frequency_cm-1": 134, "symmetry": "B", "area_percent_of_strongest": 6, "kinetic_energy_and_motion": "K 75%, S 16%"}, {"frequency_cm-1": 137, "symmetry": "B", "area_percent_of_strongest": 10, "kinetic_energy_and_motion": "S 76%"}, {"frequency_cm-1": 148, "symmetry": "A", "area_percent_of_strongest": 52, "kinetic_energy_and_motion": "S 55%, Si 24%, K 19%; shifts SiS₄ groups"}, {"frequency_cm-1": 155, "symmetry": "B", "area_percent_of_strongest": 2, "kinetic_energy_and_motion": "S 48%, Pr 33%, Si 17%"}, {"frequency_cm-1": 162, "symmetry": "B", "area_percent_of_strongest": 2, "kinetic_energy_and_motion": "S 76%; turns SiS₄ groups"}, {"frequency_cm-1": 164, "symmetry": "A", "area_percent_of_strongest": 3, "kinetic_energy_and_motion": "S 64%, Pr 28%; stretches Pr–S"}, {"frequency_cm-1": 165, "symmetry": "B", "area_percent_of_strongest": 1, "kinetic_energy_and_motion": "S 51%, Pr 38%; stretches Pr–S"}, {"frequency_cm-1": 171, "symmetry": "A", "area_percent_of_strongest": 2, "kinetic_energy_and_motion": "S 65%, Pr 22%; stretches Pr–S"}, {"frequency_cm-1": 185, "symmetry": "A", "area_percent_of_strongest": 3, "kinetic_energy_and_motion": "S 87%; turns SiS₄ groups"}, {"frequency_cm-1": 188, "symmetry": "B", "area_percent_of_strongest": 3, "kinetic_energy_and_motion": "S 97%; turns SiS₄ groups"}, {"frequency_cm-1": 203, "symmetry": "A", "area_percent_of_strongest": 2, "kinetic_energy_and_motion": "S 94%; bends SiS₄ groups"}, {"frequency_cm-1": 220, "symmetry": "B", "area_percent_of_strongest": 27, "kinetic_energy_and_motion": "S 94%; bends SiS₄ groups"}, {"frequency_cm-1": 225, "symmetry": "A", "area_percent_of_strongest": 9, "kinetic_energy_and_motion": "S 86%; bends SiS₄ groups"}, {"frequency_cm-1": 234, "symmetry": "B", "area_percent_of_strongest": "<1", "kinetic_energy_and_motion": "S 88%; bends SiS₄ groups"}, {"frequency_cm-1": 246, "symmetry": "A", "area_percent_of_strongest": 35, "kinetic_energy_and_motion": "S 92%; bends SiS₄ groups"}, {"frequency_cm-1": 259, "symmetry": "B", "area_percent_of_strongest": 2, "kinetic_energy_and_motion": "S 95%; bends SiS₄ groups"}, {"frequency_cm-1": 272, "symmetry": "B", "area_percent_of_strongest": 3, "kinetic_energy_and_motion": "S 85%; bends SiS₄ groups"}, {"frequency_cm-1": 274, "symmetry": "A", "area_percent_of_strongest": 19, "kinetic_energy_and_motion": "S 89%; bends SiS₄ groups"}, {"frequency_cm-1": 293, "symmetry": "A", "area_percent_of_strongest": 21, "kinetic_energy_and_motion": "S 90%; bends SiS₄ groups"}, {"frequency_cm-1": 298, "symmetry": "B", "area_percent_of_strongest": "<1", "kinetic_energy_and_motion": "S 88%; bends SiS₄ groups"}, {"frequency_cm-1": 406, "symmetry": "A", "area_percent_of_strongest": 100, "kinetic_energy_and_motion": "S 99%; stretches Si–S symmetrically"}, {"frequency_cm-1": 407, "symmetry": "B", "area_percent_of_strongest": "<1", "kinetic_energy_and_motion": "S 100%; stretches Si–S symmetrically"}, {"frequency_cm-1": 511, "symmetry": "A", "area_percent_of_strongest": "<1", "kinetic_energy_and_motion": "Si 62%, S 38%; stretches Si–S antisymmetrically"}, {"frequency_cm-1": 513, "symmetry": "B", "area_percent_of_strongest": "<1", "kinetic_energy_and_motion": "Si 61%, S 38%; stretches Si–S antisymmetrically"}, {"frequency_cm-1": 523, "symmetry": "A", "area_percent_of_strongest": 1, "kinetic_energy_and_motion": "Si 63%, S 37%; stretches Si–S antisymmetrically"}, {"frequency_cm-1": 531, "symmetry": "B", "area_percent_of_strongest": "<1", "kinetic_energy_and_motion": "Si 62%, S 37%; stretches Si–S antisymmetrically"}, {"frequency_cm-1": 565, "symmetry": "A", "area_percent_of_strongest": 10, "kinetic_energy_and_motion": "Si 66%, S 34%; stretches Si–S antisymmetrically"}, {"frequency_cm-1": 567, "symmetry": "B", "area_percent_of_strongest": "<1", "kinetic_energy_and_motion": "Si 67%, S 33%; stretches Si–S antisymmetrically"}], "optical_modes_by_where_symmetry_allows_them": {"Raman and infrared": "20A + 19B"}, "mean_electronic_permittivity": 4.41}, "ground_state": {"method": "r²SCAN+rVV10", "program": "our DFT code", "energy_above_hull_meV_per_atom": 0, "magnetic_order_without_4f_moments": "none"}, "notes_on_the_results": {"notes": ["In the vibration at 406 cm⁻¹, with the largest move of an atom taken as 0.1 Å, the first-order changes of length include +0.08 to +0.11 Å for Si–S (2.09 to 2.13 Å long, and changing most at 2.13), −0.04 to +0.02 Å for Pr–S (2.87 to 3.12 Å long, and changing most at 2.91) and −0.10 to +0.02 Å for K–S (3.22 to 3.52 Å long, and changing most at 3.24).", "For the three strongest lines, the sites with at least 15% of the kinetic energy are: S2 (30%), S3 (24%), S1 (23%) and S4 (23%) in the A line at 406 cm⁻¹; Si (24%), S2 (23%) and K (19%) in the A line at 148 cm⁻¹; S2 (38%), S1 (32%) and S4 (20%) in the A line at 246 cm⁻¹. An element's sites are numbered in the structure's order.", "With a least direct gap of only 2.98 eV in r²SCAN+rVV10, the Raman strengths are rough, and in our test a gap of 1.2 eV gave ZnO the wrong strongest line. They grow fast as a gap narrows, so any error in the gap shows in them, and a laser of 2.33 eV that is near the real gap, or above it, gives other strengths, by resonance.", "Polar modes are given at their transverse frequencies, with only the Raman area that is scattered within about 15 cm⁻¹ of those. Their longitudinal and oblique waves scatter at other frequencies, up to 596 cm⁻¹, and are left out of the lines, the total and the shares."]}, "run_times": {"this_property": ["Our DFT code, r²SCAN+rVV10 finite-difference Γ-point phonons with their ground state (14 atoms, 48 k-points): 24 min on 16 vCPUs (AMD EPYC).", "Our DFT code, r²SCAN DFPT permittivity and Born charges with their ground state (14 atoms, 48 k-points, 128-point k-mesh for the field's response in a reduced basis, 384-point k-mesh for the sum of the electric susceptibility): 1.9 min on 16 vCPUs (AMD EPYC).", "Our DFT code, r²SCAN DFPT Raman tensors and χ⁽²⁾ with their ground state, 2 runs (14 atoms): 8.6 min (48 k-points, 4×4×4 k-mesh for the field's response in a reduced basis) and 13 min (100 k-points, 144-point k-mesh for the field's response in a reduced basis) on 16 vCPUs (AMD EPYC).", "Together these used 13 vCPU-hours."]}}